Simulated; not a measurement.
{"formula": "Cu2AlBS4", "space_group": "I-4", "property": "point defect", "of": {"defect": "Cu on Al's site"}, "method": {"name": "r²SCAN supercell at one k-point, searched from several starting structures in PBEsol, corrected for its size, and set against HSE06's band edges", "program": "VASP 6.6.1, with our DFT code for the band edges and the permittivity, and pydefect 0.10.1 for the correction", "known_error": "This sort of defect wasn't checked systematically, but donors' levels deeper than 0.1 eV were 0.4 eV from measured ones on average, and anion vacancies' 0.6 eV; formation energies were 0.5 eV off for Schottky and Frenkel pairs, nearly all in halides, and a like calculation of neutral oxygen vacancies was 0.8 eV off."}, "notes": ["Each charge's spin was chosen at a k-point that splits degenerate levels, and in PBEsol unless another came close there, so a higher one may be the true one. Only the nearest neighbours are listed, so longer bonds may be left out.", "The remaining notes are on the crystal's structure and ground state.", "r²SCAN puts Cu's and Ag's filled d levels too high, so such a compound's gap is typically 0.6 to 1.1 eV too narrow, and can close."], "caution": "Some of these results are doubtful; see the notes after them.", "structure": {"cell": {"a": 5.122, "c": 9.85}, "sites": [["Cu", "2a", 0, 0, 0], ["Cu", "2c", 0, 0.5, 0.25], ["Al", "2b", 0, 0, 0.5], ["B", "2d", 0, 0.5, 0.75], ["S", "8g", 0.2192, 0.2794, 0.6362]], "relaxed_in": "r²SCAN", "starting_structure": "a calculated one, made by putting other elements into a structure from the Materials Project or the Crystallography Open Database and relaxing it with the learned potential PET-OMat"}, "values": {"stable_charges": null, "transition_levels": null, "formation_energy_with_fermi_level_at_valence_band_top_eV": null, "formation_energy_with_fermi_level_in_mid_gap_eV": null}, "ground_state": {"method": "r²SCAN", "program": "our DFT code", "energy_above_hull_meV_per_atom": 12, "magnetic_order": "none"}, "notes_on_the_results": {"notes": ["Charges from +2 to −4 were calculated, in a supercell of 48 atoms whose images lie 9.5 Å apart. There, at one mean-value k-point, away from Γ, VASP relaxed 22 defect structures with PBEsol, and then, with r²SCAN, the best at each charge that the defect held. A relaxation stops, often at its first step in the second functional, once it is predicted to gain under 4 meV more in the first or 8 meV in the second, and that gain is counted. One that runs out of steps may have up to 50 meV left. The size correction (after Kumagai and Oba) uses a static permittivity of 8.5.", "The band edges are HSE06's, by our DFT code, 3.0 eV apart. Aligned by the mean electrostatic potential, HSE06's valence-band top lies 0.76 eV below r²SCAN's, and its conduction-band bottom 0.08 eV above r²SCAN's, whose gap is 2.16 eV with the supercell's settings. Unless it is said below, a deep level stays put while those edges move, so its depth changes by that edge's shift.", "The defect's levels aren't settled, since at a charge of −4 the whole cell rearranged. Started from the same rearrangement, the perfect supercell gains nothing that matters in PBEsol, so the rearrangement is the defect's own, and reaches too far for this cell.", "The study goes on without counting those runs of the defect, so none of the numbers below is settled. That leaves no calculated state at a charge of −4, though one there may be stable. It may lie far lower, so any formation energy below may be far too high, and any charge beyond those that were calculated is a guess. As the Fermi level rises through the gap, the defect's charge goes from 0 to −1, then −2. (0/−1) lies 1.12 eV above the valence-band top and 1.89 eV below the conduction-band bottom. (−1/−2) lies 1.77 eV above the valence-band top and 1.23 eV below the conduction-band bottom. But one of the defect's orbitals is on the border between those that move with their band edge and those that don't, which leaves its donor level (between 2.38 and 3.00 eV below the conduction-band bottom) unsettled.", "At a charge of −2, it has 4 S at 2.27 Å, where Al had 4 S at 2.26 Å. At a charge of −1, with one unpaired electron, it has 4 S at 2.27 Å, where Al had 4 S at 2.26 Å. At a charge of 0, with two unpaired electrons, it has 4 S at 2.27 Å, where Al had 4 S at 2.26 Å.", "Formation energy, not settled: −0.29 eV with the Fermi level in mid-gap (0.10 eV at the valence-band top and −3.02 eV at the conduction-band bottom), under the conditions of growth that favour the defect most, with chemical potentials, counted from the elements at 0 K, of 0.00 eV for Cu and −2.46 eV for Al, in equilibrium with solid CuAlS₂ from the Materials Project, solid CuBS₂ from the Materials Project and solid Cu₃BS₄ from Alexandria. Under the conditions that favour it least, it costs 0.22 eV more. Where the energy is below zero, the defect would form until it had moved the Fermi level. These energies put the crystal 12 meV per atom above its competing phases of other formulas, which is within the functional's error, so it is taken as level with them, which narrows the chemical potentials' range or fixes them.", "At a charge of −2 the defect can capture a hole from the valence-band top, which frees 1.77 eV. Its luminescence isn't settled, since its levels aren't, so these numbers are only for information. The atoms then move, by 0.7 amu^½ Å in mass-weighted distance, and give 0.08 eV to phonons, so the emission peaks at 1.68 eV. Of that relaxation, 0.06 eV is the correction for the cell's size, mostly for the ions' polarisation beyond it. The motion and its forces are only those within the cell. They relax too little within the cell for the phonons' energy to be told from noise, but by a classical estimate the band is 0.16 eV wide at half its height at 300 K. As it came, that energy is 56 meV, for a Huang–Rhys factor of 1.5, which is only for information. The two states' parabolas cross 8.4 eV up, which is the classical barrier to capture without light. Any error in HSE06's gap passes into these energies.", "At a charge of −4 at least one starting structure didn't settle, or rearranged the whole cell, and is left out. Where Cu has a partly filled d or f shell, its levels are less sure, since r²SCAN misplaces such a shell.", "These further numbers aren't settled. A state at a charge of −4 isn't counted, since the whole cell rearranged. If it is counted, then by r²SCAN's own states, at +2, +1, 0, −1, −2 and −4, the uncounted state at a charge of −4 misses being stable by 1.70 eV."]}, "run_times": {"this_property": ["Our DFT code, r²SCAN single point (8 atoms, 75 k-points): 6 s on 4 vCPUs (AMD EPYC).", "Our DFT code, HSE06 single point with band energies (8 atoms, 75 k-points, bands at 4 k-points): 32 s on 16 vCPUs (AMD EPYC).", "Our DFT code, r²SCAN single point with band energies (8 atoms, 128 k-points, bands at 4 k-points): 6 s on 4 vCPUs (AMD EPYC).", "Our DFT code, r²SCAN DFPT Γ-point phonons, permittivity and Born charges with their ground state (8 atoms, 128 k-points, further k-points of its own for the field's response): 17 s on 16 vCPUs (AMD EPYC).", "pydefect, finite-size charge corrections, 32 runs: 2 to 3 s each on 4 vCPUs (AMD EPYC), summing to 78 s.", "Its runs, timed or not, include those on the perfect crystal, and any on an element, but not those behind its hull of competing phases."]}}